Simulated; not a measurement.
{"formula": "Ba2AlNbO6", "space_group": "Fm-3m", "property": "point defect", "of": {"defect": "N on O's site"}, "method": {"name": "DD-RSH-CAM supercell at one k-point, with the atoms held where r²SCAN left them after a search in PBEsol, and corrected for its size", "program": "VASP 6.6.1, with our DFT code for the band gap and the permittivities, and pydefect 0.10.1 for the correction", "known_error": "Four deep acceptors' levels were 0.4 to 1.2 eV deeper than measured."}, "notes": ["Charges from +1 to −1 were calculated, in a supercell of 60 atoms whose images lie 9.8 Å apart. There, at one mean-value k-point, away from Γ, VASP relaxed ten defect structures with PBEsol, and then, with r²SCAN, the best at each charge that the defect held. A relaxation stops, often at its first step in the second functional, once it is predicted to gain under 4 meV more in the first or 8 meV in the second, and that gain is counted. One that runs out of steps may have up to 50 meV left. The size correction (after Kumagai and Oba) uses a static permittivity of 28.", "VASP then ran DD-RSH-CAM on three of the defect's structures and on the perfect cell, with the atoms held. Those are the states that were stable in r²SCAN or might become so, and the hybrid hasn't tested any other charge. The valence-band top is the perfect cell's highest level, moved by r²SCAN's step from its k-point to the true top, and the gap of 5.6 eV is DD-RSH-CAM's by our DFT code. DD-RSH-CAM's share of exact exchange falls from 100% at short range to 22% at long range, which is the inverse of the crystal's electronic permittivity, and is half way between at 0.3 Å. Where a band edge is made of d levels whose shell isn't full, DD-RSH-CAM's gap can be far too wide: by 1 to 3 eV in the monoxides from MnO to NiO (Liu et al., 2020, J. Phys.: Condens. Matter 32, 015502). In our tests it is 0.7 eV too wide in TiO₂, whose shell is empty, and in LiCoO₂, whose cobalt has no moment, it is 6.5 eV where HSE06 gives 4.2.", "Each charge's spin was chosen at a k-point that splits degenerate levels, and in PBEsol unless another came close there, so a higher one may be the true one. Only the nearest neighbours are listed, so longer bonds may be left out.", "The remaining notes are on the crystal's structure and ground state.", "In a wide-gap oxide of Ti, V, Nb, Ta, Mo or W, the gap in r²SCAN is typically 0 to 15% below the measured edge of absorption, by our tests."], "caution": "Some of these results are doubtful; see the notes after them.", "structure": {"cell": {"a": 7.976}, "sites": [["Ba", "8c", 0.25, 0.25, 0.25], ["Al", "4a", 0, 0, 0], ["Nb", "4b", 0.5, 0.5, 0.5], ["O", "24e", 0.2476, 0, 0]], "relaxed_in": "r²SCAN", "starting_structure": "a calculated one from the Alexandria database"}, "values": {"host_band_gap_eV": 5.56, "stable_charges": [1, 0, -1], "transition_levels": [{"charges": "+1/0", "above_valence_band_eV": 2.3, "below_conduction_band_eV": 3.26}, {"charges": "0/-1", "above_valence_band_eV": 2.37, "below_conduction_band_eV": 3.19}]}, "ground_state": {"method": "r²SCAN", "program": "our DFT code", "energy_above_hull_meV_per_atom": 10, "magnetic_order": "none"}, "notes_on_the_results": {"notes": ["As the Fermi level rises through the gap, the defect's charge goes from +1 to 0, then −1. (+1/0) lies 2.30 eV above the valence-band top and 3.26 eV below the conduction-band bottom. (0/−1) lies 2.37 eV above the valence-band top and 3.19 eV below the conduction-band bottom.", "Counting from the valence-band top, the study from r²SCAN's energies, in HSE06's gap of 4.5 eV, has (+1/0) at 1.46 eV; (0/−1) at 1.70 eV. That puts (+1/0) 3.02 eV and (0/−1) 2.79 eV below HSE06's conduction-band bottom.", "At a charge of −1, it has 1 Nb at 1.88 Å, 1 Al at 1.98 Å and 4 Ba at 2.82 Å, where O had 1 Al at 1.97 Å, 1 Nb at 2.01 Å and 4 Ba at 2.82 Å. At a charge of 0, with one unpaired electron and 66% of the atoms' spin on one N, it has 1 Al at 1.99 Å, 1 Nb at 2.06 Å and 4 Ba at 2.83 Å, where O had 1 Al at 1.97 Å, 1 Nb at 2.01 Å and 4 Ba at 2.82 Å. At a charge of +1, with two unpaired electrons and 71% of the atoms' spin on one N, it has 1 Al at 1.99 Å, 1 Nb at 2.24 Å and 4 Ba at 2.87 Å, where O had 1 Al at 1.97 Å, 1 Nb at 2.01 Å and 4 Ba at 2.82 Å.", "At a charge of +1, DD-RSH-CAM leaves a force of 1.2 eV/Å, net of any in the perfect cell, on an atom, so that state might gain up to some tenths of an eV by relaxing.", "The charge 0 is stable by only 0.04 eV, which is within this method's error, so it may not be stable at all."]}, "run_times": {"this_property": ["Our DFT code, r²SCAN DFPT permittivity and Born charges with their ground state (10 atoms, 4×4×4 k-mesh, further k-points of its own for the field's response): 14 s on 4 vCPUs (AMD EPYC).", "Our DFT code, RPA@r²SCAN dielectric matrix at one q-point with its ground state (10 atoms, 4 k-points, 1,139 empty bands, 150 eV screening cutoff): 5 s on 16 vCPUs (AMD EPYC).", "Our DFT code, DD-RSH-CAM single point (10 atoms, 4×4×4 k-mesh): 16 s on 16 vCPUs (Intel Xeon).", "Our DFT code, r²SCAN single point (10 atoms, 4×4×4 k-mesh): 4 s on 4 vCPUs (AMD EPYC).", "Our DFT code, HSE06 single point (10 atoms, 4×4×4 k-mesh): 10 s on 16 vCPUs (AMD EPYC).", "Our DFT code, r²SCAN single point with band energies (10 atoms, 5×5×5 k-mesh, bands at 4 k-points): 6 s on 4 vCPUs (AMD EPYC).", "Our DFT code, r²SCAN DFPT Γ-point phonons, permittivity and Born charges with their ground state (10 atoms, 4×4×4 k-mesh, further k-points of its own for the field's response): 22 s on 4 vCPUs (AMD EPYC).", "pydefect, finite-size charge corrections, 11 runs: 2 to 4 s each on 4 vCPUs, summing to 26 s.", "Its runs, timed or not, include those on the perfect crystal, and the semilocal search for the defect's structures."]}}